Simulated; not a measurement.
{"formula": "DyNiGa2", "space_group": "Cmcm", "property": "surface energy and work function", "of": {"face": "(0 2 1)", "termination": "Dy, with Ga at 0.60 Å beneath it as cut"}, "method": {"name": "r²SCAN on a slab", "program": "our DFT code", "known_error": "In our r²SCAN tests, work functions were 0.2 eV too low on average and up to 0.7 (37 faces of 16 crystals), and five elements' mean surface energies within 21% of measurement; compounds' are untested."}, "notes": ["The slab has no spin, so any moment that Ni would take up at the face is left out.", "The surface stress is rough: in our test on one face of a metal, it went from 0.8 to 1.9 N/m with the mesh and the thickness.", "The cut breaks 23.6 Dy–Ga (2.97 to 3.13 Å), 11.8 Dy–Ni (3.00 Å), 8.9 Ga–Ga (2.99 to 3.06 Å), 5.9 Ni–Ga (2.47 Å) and 3.0 Dy–Dy (3.59 Å) bonds per nm², for the two new faces together.", "The slab is bare and stoichiometric. A learned potential (PET-OMat) chose its cut and starting positions, from which r²SCAN relaxed it. A reconstruction may have been missed, and no other thickness was tried.", "The remaining notes are on the crystal's structure and ground state.", "Dy is calculated as trivalent, with its 4f electrons held in the core, so their moment and levels are left out. Its PAW file is pslibrary's, regenerated with an added f projector that was set by agreement with VASP."], "values": {"surface_energy_J_per_m2": 1.46, "work_function_eV": 3.62, "tensile_surface_stress_averaged_over_directions_N_per_m": 2.3, "outer_atoms_move_out_from_slab_middle_A": {"Dy": -0.11}}, "structure": {"cell": {"a": 4.071, "b": 10.095, "c": 6.603}, "sites": [["Dy", "4c", 0, 0.0699, 0.25], ["Ni", "4c", 0, 0.7888, 0.25], ["Ga", "8f", 0, 0.3526, 0.0546]], "relaxed_in": "r²SCAN", "starting_structure": "a calculated one from the Materials Project", "slab": {"atoms": 24, "thickness_A": 12.0, "surface_cell": {"a": 4.07, "b": 8.56, "gamma": 76.2}}}, "ground_state": {"method": "r²SCAN", "program": "our DFT code", "energy_above_hull_meV_per_atom": 0, "magnetic_order_without_4f_moments": "none"}, "run_times": {"this_property": ["The learned potential PET-OMat, first guess at the structure, which DFT may not use (8 atoms): 8 s on 4 vCPUs (Intel Xeon).", "The learned potential PET-OMat, screening and relaxations of candidate slabs, 3 runs (at most 112 atoms): from 24 s (1 face) to 2.8 min (13 faces) on 16 vCPUs, summing to 3.7 min.", "Our DFT code, r²SCAN relaxation in a fixed cell, 3 runs (cell with vacuum, 5 steps): from 15 s (16 atoms, 81 k-points) to 99 s (24 atoms, 45 k-points) on 16 vCPUs, summing to 3.1 min.", "Our DFT code, r²SCAN single point, 6 runs: from 20 s (8 atoms, 1,960 k-points) to 2.4 min (24 atoms, 98 k-points, cell with vacuum) on 16 vCPUs, summing to 5.6 min.", "Together these used 3.3 vCPU-hours.", "These runs were for 3 cuts of its faces together."]}}